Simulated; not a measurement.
{"formula": "LaNiPtSn2", "space_group": "P2_1/m", "property": "electric field gradients and quadrupole couplings", "method": {"name": "r²SCAN", "program": "our DFT code", "known_error": "These runs use's own PAW data, which differ from the ground state's."}, "notes": ["The gradients are for atoms at rest. Vzz is the tensor's principal value of largest size. A coupling is the size of eQVzz/h, for the isotope's tabulated quadrupole moment Q (Stone, IAEA, INDC(NDS)-0833, 2021). A site's number counts its element's sites in the structure's order.", "Spin–orbit coupling is left out, which can move the gradients at and beside Pt and Sn. In our tests it moved some heavy elements' by next to nothing, and Bi's in Bi₂Se₃ by over half.", "We haven't compared a gradient at Pt with measurement, so the known error doesn't cover it."], "caution": "Some of these results are doubtful; see the notes after them.", "structure": {"cell": {"a": 4.581, "b": 4.5, "c": 10.478, "beta": 92.71}, "sites": [["La", "2e", 0.2242, 0.25, 0.2368], ["Ni", "2e", 0.825, 0.25, 0.0023], ["Pt", "2e", 0.2649, 0.25, 0.638], ["Sn", "2e", 0.3032, 0.25, 0.8936], ["Sn", "2e", 0.751, 0.25, 0.5013]], "relaxed_in": "r²SCAN", "starting_structure": "a calculated one from the Open Quantum Materials Database"}, "values": {"sites": {"La": {"Vzz_1e21_V_per_m2": 5.75, "asymmetry": 0.02, "isotope": "139La", "quadrupole_coupling_size_MHz": 28.7, "highest_NQR_line_MHz": 6.14}, "Ni": {"Vzz_1e21_V_per_m2": -2.25, "asymmetry": 0.6, "isotope": "61Ni", "quadrupole_coupling_size_MHz": 8.82, "highest_NQR_line_MHz": 4.66}, "Pt": {"Vzz_1e21_V_per_m2": 2.91, "asymmetry": 0.02, "Vzz_axis": "along a"}, "Sn1": {"Vzz_1e21_V_per_m2": 7.2, "asymmetry": 0.84}, "Sn2": {"Vzz_1e21_V_per_m2": -12.1, "asymmetry": 0.23}}}, "ground_state": {"method": "r²SCAN", "program": "our DFT code", "energy_above_hull_meV_per_atom": 3, "magnetic_order": "none"}, "notes_on_the_results": {"notes": ["By Löwdin's projections in our DFT code, Pt's d orbitals hold 9.06 electrons, and dxy + dx²−y² − (dxz + dyz)/2 − dz² is +0.04, with z along the axis of Vzz. These counts move charge from anions to cations, so they compare only between sites with like neighbours, and to about 0.03 electron. A positive imbalance makes Vzz more positive, but uneven p orbitals, which aren't counted, often outweigh it.", "The gradient at Pt is what is left of large parts that cancel.", "The gradient at Ni is less sure than the known error says. In our repeats of gradients over 0.3 × 10²¹ V/m² that passed our other checks, our DFT code's and VASP's sizes differed by over a quarter at 17 of 48 sites of Ni, against 4% of the sites of most other elements.", "At La, Ni, Sn1 and Sn2, a coarser mesh of k-points may change the gradient by up to a quarter, or by 0.04 × 10²¹ V/m² where it is small.", "Where the asymmetry is near 1, Vzz's sign and axis say little."]}, "run_times": {"this_property": ["Our DFT code, r²SCAN single point with electric field gradients (10 atoms, 1,872 k-points): 2.4 min on 16 vCPUs (Intel Xeon).", "Our DFT code, r²SCAN single point with electric field gradients on a coarser k-mesh as a check (10 atoms, 864 k-points): 3.1 min on 4 vCPUs (Intel Xeon).", "Our DFT code, r²SCAN single point (10 atoms, 432 k-points): 20 s on 16 vCPUs (AMD EPYC).", "Together these used 57 vCPU-minutes."]}}